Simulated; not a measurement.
{"material": "amorphous HfO₂", "defect": "interstitial Ca", "method": "These results are calculated by density functional theory, in the hybrid HSE06 unless a key names another functional. The film is modelled by 6 periodic cells, with no surface, which were chosen from 12 for a low energy and a wide gap. First the learned potential PET-MAD-S 1.6 quenched them from the melt at about 70 K/ps, with springs to keep hot anions from pairing. r²SCAN then aged each by keeping whichever of over 100 local disturbances lowered it, and r²SCAN+rVV10 relaxed it to zero stress. Plain r²SCAN then relaxed its atoms once more. Each site is a random hollow of a cell. The film only relaxes about the defect, and isn't melted or annealed with it, so an impurity that was there during growth may be bonded otherwise. The search can move the defect by a bond or more, and to another place at each charge. Our plane-wave PAW DFT code relaxed each charge at fixed volume and spin, first in r²SCAN (500 eV) from distorted starts and from the neighbouring charges' structures, and then in HSE06 (450 eV) from the best of those, at Γ. Spin–orbit coupling and zero-point motion are left out. Charged cells have Kumagai and Oba's correction, and vertical levels that of Gake et al., both in our own code, with the film's dielectric constants from perturbation theory in r²SCAN, at Γ in one to three of its cells.", "known_error": "In our tests, mostly on vacancies, H and main-group guests in oxides and nitrides, a site's thermodynamic level in HSE06 moved by 0.05 eV in VASP at the same structures (root mean square), by 0.2 in a cell four times as large, and by 0.2 with 60% more starts, which moved a mean of six sites by 0.1. Most hardly moved, and a few by 1 eV or more. Those starts moved HSE06's vertical levels by 0.4 eV, and formation energies in both HSE06 and r²SCAN by 0.2, apart from two sites in Si₃N₄. Where we compared them, HSE06's gaps of such cells lay from about 1.5 eV under measured ones (SiO₂ and AlN) to about 1 over (Nb₂O₅), so whether a level near an edge is in a real film's gap isn't settled.", "check_against_measurements": "In HSE06, eleven vertical levels in amorphous oxides were 0.9 eV from measured absorption, photoemission and detrapping energies (root mean square), which misses our bar of 0.6, though an absorption also has the attraction that these leave out. The error in a change was 1.2 eV, against 2.1 for predicting none. HSE06's thermodynamic levels in two silicate glasses failed against redox potentials in melts: under 80% of pairs were in order, and changes were worse than predicting none. A melt compensates each charge and these cells don't, and the errors follow the defect's charge, by about 1 eV for each unit.", "definitions": "A level is the Fermi level at which two relaxed charges are equal in energy, whatever barrier lies between them. A vertical level keeps the atoms of its first charge, and has no attraction between electron and hole. Each method's edges are its own highest filled and lowest empty levels of the same cell with nothing added. They can be tail states, and they and the film's own traps can lie on the miscoordinated atoms that a fast quench leaves. U is the level at which a charge gains an electron less that at which it loses one. It is given only at sites where every carrier is on or beside the defect, and the spin on the Ca changes in both steps with no bond between anions made or broken, so its mean needn't be the difference of the mean levels. A carrier counts as spread if under about half of it lies in a sphere of 15 atoms' volume. So small a cell can't hold a shallow, hydrogen-like state. A state with no unpaired electron is spin-restricted. Each method has its own state of each charge, which is the lowest that it found, except that one with a spread carrier has to be 0.7 eV lower to count, and one with a carrier trapped elsewhere 0.5 eV. Charges that weren't tried can be lower, as the film itself can trap further carriers. A bond is any contact within 0.45 Å of the covalent radii's sum that no third atom bridges at over 80°. Formation energies have the Fermi level at the method's own valence edge, and exchange atoms with fcc Ca. They leave out what the glass itself gained, where undoing the defect shows a gain. If the Ca held all the change, its formal valence would be the charge. An atom's spin or share is that in its Voronoi cell.", "charges_tried": ["+2", "+1", "0"], "site": "1 of 6", "place_angstrom": [1.83, 6.79, 1.27], "the_host_cells_atoms_by_number_of_bonds_in_r2scan": {"Hf": {"6": 14, "7": 14, "8": 8}, "O": {"2": 1, "3": 41, "4": 29, "5": 1}}, "structure_before_relaxing_made_from_the_r2scan_host": {"lattice_angstrom": [[10.566, 0.143, -0.157], [0.142, 10.863, -0.103], [-0.16, -0.101, 11.085]], "positions_angstrom": {"Hf1": [2.83, 9.88, 4.2], "Hf2": [1.1, 7.46, 5.82], "Hf3": [1.39, 3.92, 6.67], "Hf4": [3.85, 0.9, 6.82], "Hf5": [7.63, 8.93, 0.02], "Hf6": [0.51, 0.97, 2.54], "Hf7": [5.43, 5.91, 0.82], "Hf8": [6.88, 2.79, 9.57], "Hf9": [0.2, 3.37, 9.79], "Hf10": [7.76, 5.95, 9.0], "Hf11": [4.7, 8.28, 9.58], "Hf12": [6.27, 1.46, 5.02], "Hf13": [2.4, 4.17, 1.29], "Hf14": [4.3, 10.54, 1.34], "Hf15": [9.91, 8.02, 3.05], "Hf16": [9.15, 10.54, 5.29], "Hf17": [3.37, 2.3, 9.87], "Hf18": [4.66, 7.24, 6.59], "Hf19": [7.89, 0.35, 2.36], "Hf20": [9.37, 0.56, 10.02], "Hf21": [6.86, 10.21, 8.13], "Hf22": [10.09, 8.23, 8.78], "Hf23": [8.76, 3.55, 6.16], "Hf24": [6.33, 8.5, 3.11], "Hf25": [0.06, 4.59, 3.46], "Hf26": [2.98, 2.38, 4.25], "Hf27": [1.3, 10.69, 7.79], "Hf28": [5.25, 2.62, 1.64], "Hf29": [8.43, 3.65, 1.19], "Hf30": [0.07, 6.25, 0.44], "Hf31": [7.87, 7.48, 5.91], "Hf32": [2.57, 5.91, 9.0], "Hf33": [5.49, 4.24, 6.86], "Hf34": [1.37, 9.25, 11.39], "Hf35": [6.95, 5.21, 3.91], "Hf36": [3.57, 5.76, 3.68], "O37": [3.37, 9.23, 10.92], "O38": [9.57, 8.49, 5.09], "O39": [4.22, 0.54, 4.81], "O40": [8.63, 4.25, 3.15], "O41": [2.27, 2.12, 6.36], "O42": [9.65, 5.28, 9.69], "O43": [1.65, 5.54, 2.61], "O44": [7.63, 1.1, 8.89], "O45": [7.4, 4.0, 7.93], "O46": [3.64, 5.94, 1.58], "O47": [0.39, 12.24, 8.94], "O48": [6.81, 3.52, 5.24], "O49": [5.11, 5.43, 5.17], "O50": [10.19, 3.73, 7.6], "O51": [8.99, 2.66, 10.37], "O52": [10.46, 3.65, 5.08], "O53": [4.62, 2.68, 5.79], "O54": [3.1, 7.26, 5.18], "O55": [4.35, 1.15, 11.2], "O56": [5.33, 8.9, 7.7], "O57": [0.48, 11.11, 0.58], "O58": [2.15, -0.59, 2.12], "O59": [1.9, 2.61, -0.04], "O60": [2.14, 3.74, 8.69], "O61": [1.23, 8.68, 4.12], "O62": [7.28, 10.46, 4.15], "O63": [7.04, 4.73, 10.56], "O64": [3.84, 1.41, 2.5], "O65": [6.16, 7.8, 1.01], "O66": [2.97, 0.69, 8.67], "O67": [1.38, 2.88, 2.81], "O68": [6.01, 9.84, 10.01], "O69": [10.43, 4.32, 0.96], "O70": [8.49, 10.78, 0.35], "O71": [8.93, 7.05, 7.67], "O72": [0.64, 8.7, 7.35], "O73": [0.51, 8.13, 1.46], "O74": [8.61, 9.6, 9.19], "O75": [5.5, 6.5, 3.01], "O76": [8.98, 7.48, 10.52], "O77": [10.68, 6.4, 4.44], "O78": [6.57, 1.85, 3.04], "O79": [4.28, 3.85, 0.23], "O80": [2.4, 4.37, 4.91], "O81": [1.57, 5.08, 10.73], "O82": [3.95, 5.31, 7.51], "O83": [3.97, 3.81, 2.96], "O84": [7.83, 7.12, 3.82], "O85": [8.25, 5.44, 5.61], "O86": [5.99, 8.08, 5.23], "O87": [9.84, 10.76, 3.3], "O88": [0.06, 11.17, 6.43], "O89": [6.11, -0.6, 1.78], "O90": [9.62, 6.34, 2.04], "O91": [6.39, 6.3, 7.3], "O92": [4.21, 6.37, 10.19], "O93": [3.28, 7.69, 8.19], "O94": [6.61, 7.43, 9.67], "O95": [6.91, 2.36, 0.45], "O96": [5.85, 0.65, 6.95], "O97": [9.22, 1.97, 2.02], "O98": [1.09, 7.4, 10.07], "O99": [8.2, 1.56, 5.74], "O100": [6.47, 4.42, 1.95], "O101": [8.0, 9.49, 6.66], "O102": [0.52, 9.84, 9.56], "O103": [8.29, 8.94, 2.13], "O104": [1.32, 5.94, 7.26], "O105": [1.69, 0.76, 4.18], "O106": [2.78, 10.13, 6.31], "O107": [4.37, 9.18, 3.05], "O108": [5.03, 2.86, 8.65], "Ca109": [1.83, 6.79, 1.27]}}, "gap_in_hse06_ev": 5.63, "gap_in_r2scan_ev": 4.49, "levels": [{"charges": "+2/+1", "above_valence_edge_in_hse06_ev": 4.5, "below_conduction_edge_in_hse06_ev": 1.14, "above_valence_edge_in_r2scan_ev": 3.66}, {"charges": "+1/0", "above_valence_edge_in_hse06_ev": 4.16, "below_conduction_edge_in_hse06_ev": 1.47, "above_valence_edge_in_r2scan_ev": 3.35, "notes_on_hse06": ["Here a carrier lies mainly on the film's atoms beyond the defect's first neighbours at charge 0, in a trap that the film has anyway or that the defect made."]}, {"charges": "+2/0", "above_valence_edge_in_hse06_ev": 4.33, "below_conduction_edge_in_hse06_ev": 1.3, "above_valence_edge_in_r2scan_ev": 3.5, "notes_on_hse06": ["Here a carrier lies mainly on the film's atoms beyond the defect's first neighbours at charge 0, in a trap that the film has anyway or that the defect made."]}], "states_in_hse06": [{"charge": "+2", "unpaired_electrons": 0, "lowest_of_the_charges_tried_at_fermi_levels": "below 4.33 eV", "formation_energy_in_r2scan_ev": -6.76, "correction_included_in_hse06_ev": 0.89, "bonds_of_the_added_Ca": "O at 2.29, O at 2.38, O at 2.38, O at 2.44, O at 2.55, O at 2.60 Å", "unpaired_electrons_tried_in_either_method": [0], "starts": {"HSE06": 2, "r²SCAN": 8}, "largest_force_ev_per_angstrom": 0.051, "relaxed_positions_of_atoms_that_moved_over_0.15_angstrom": {"Hf1": [2.86, 9.97, 4.31], "Hf4": [3.97, 0.95, 6.93], "Hf7": [5.69, 5.72, 0.32], "Hf8": [6.77, 2.81, 9.68], "Hf13": [2.12, 4.0, 1.28], "Hf14": [4.27, 10.76, 1.37], "Hf15": [10.07, 8.2, 3.0], "Hf17": [3.48, 2.38, 9.75], "Hf22": [10.05, 8.31, 8.63], "Hf27": [1.31, 10.81, 7.67], "Hf28": [5.25, 2.87, 1.63], "Hf30": [-0.01, 6.29, 0.31], "Hf34": [1.32, 9.49, 11.26], "Hf35": [6.86, 5.05, 3.9], "Hf36": [3.65, 5.53, 4.03], "O38": [9.43, 8.46, 4.91], "O41": [2.23, 2.02, 6.48], "O43": [2.01, 5.62, 2.64], "O44": [7.48, 1.07, 8.99], "O46": [4.01, 4.51, 1.17], "O49": [5.23, 5.51, 5.35], "O54": [3.13, 7.14, 5.35], "O55": [4.38, 1.32, 11.21], "O57": [0.41, 11.26, 0.53], "O58": [2.1, -0.43, 2.03], "O63": [7.36, 4.74, 10.65], "O64": [3.7, 1.69, 2.4], "O68": [6.07, 9.68, 10.05], "O73": [0.75, 8.16, 1.34], "O75": [4.9, 6.6, 2.89], "O76": [8.83, 7.41, 10.41], "O79": [5.22, 3.85, -0.71], "O80": [2.4, 4.25, 5.03], "O82": [4.11, 5.34, 7.76], "O83": [4.52, 3.76, 3.51], "O84": [7.47, 6.94, 3.77], "O87": [9.87, 10.63, 3.22], "O90": [9.77, 6.47, 2.04], "O91": [6.55, 6.42, 7.28], "O92": [3.82, 6.57, 10.63], "O94": [6.23, 6.9, 9.8], "O95": [7.0, 2.33, 0.58], "O96": [5.91, 0.45, 6.79], "O98": [0.97, 7.42, 9.94], "O100": [6.57, 4.57, 1.87], "O107": [4.23, 9.21, 2.95], "O108": [5.01, 2.47, 8.3], "Ca109": [3.17, 7.44, 1.64]}}, {"charge": "+1", "unpaired_electrons": 1, "carriers": "on or beside the defect", "formation_energy_in_r2scan_ev": -3.11, "correction_included_in_hse06_ev": 0.32, "bonds_of_the_added_Ca": "O at 2.21, O at 2.32, O at 2.36, O at 2.36, O at 2.46, O at 2.59, O at 2.86 Å", "atoms_with_most_spin": [{"atom": "Hf36", "spin": 0.45, "from_the_added_atom_angstrom": 2.9, "bonds": "O at 2.08, O at 2.11, O at 2.12, O at 2.22, O at 2.23, O at 2.23, O at 2.54 Å"}, {"atom": "Ca109", "spin": 0.23}], "other_minima": [{"uncorrected_energy_over_this_in_hse06_ev": -0.26, "unpaired_electrons": 1, "carriers": "some trapped elsewhere in the film"}], "unpaired_electrons_tried_in_either_method": [1], "starts": {"HSE06": 2, "r²SCAN": 17}, "largest_force_ev_per_angstrom": 0.008, "relaxed_positions_of_atoms_that_moved_over_0.15_angstrom": {"Hf1": [2.86, 10.01, 4.3], "Hf34": [1.28, 9.35, 11.29], "Hf36": [3.71, 5.63, 3.84], "O43": [1.58, 5.63, 2.44], "O54": [3.13, 7.18, 5.33], "O61": [1.38, 8.63, 4.07], "Ca109": [2.66, 7.7, 2.17]}}, {"charge": "0", "unpaired_electrons": 0, "carriers": "some trapped elsewhere in the film", "lowest_of_the_charges_tried_at_fermi_levels": "above 4.33 eV", "formation_energy_in_r2scan_ev": 0.25, "bonds_of_the_added_Ca": "O at 2.36, O at 2.38, O at 2.42, O at 2.43, O at 2.56, O at 2.60, O at 2.67, O at 2.86 Å", "trapped_pairs": [{"what": "a pair of electrons", "mainly_on": [{"atom": "Hf13", "share": 0.23, "from_the_added_atom_angstrom": 3.5, "bonds": "O at 2.02, O at 2.06, O at 2.09, O at 2.15, O at 2.19, O at 2.45 Å"}, {"atom": "Hf28", "share": 0.19, "from_the_added_atom_angstrom": 4.7, "bonds": "O at 2.16, O at 2.17, O at 2.17, O at 2.24, O at 2.27, O at 2.27, O at 2.30, O at 2.32 Å"}, {"atom": "Hf17", "share": 0.17, "from_the_added_atom_angstrom": 5.5, "bonds": "O at 2.01, O at 2.08, O at 2.14, O at 2.15, O at 2.20, O at 2.30 Å"}]}], "other_minima": [{"uncorrected_energy_over_this_in_hse06_ev": 0.36, "unpaired_electrons": 2}, {"uncorrected_energy_over_this_in_hse06_ev": 0.83, "unpaired_electrons": 2}], "unpaired_electrons_tried_in_either_method": [0, 2], "starts": {"HSE06": 3, "r²SCAN": 31}, "largest_force_ev_per_angstrom": 0.034, "relaxed_positions_of_atoms_that_moved_over_0.15_angstrom": {"Hf1": [2.86, 9.99, 4.32], "Hf4": [3.95, 1.02, 6.99], "Hf7": [5.76, 5.73, 0.27], "Hf8": [6.73, 2.79, 9.68], "Hf9": [0.12, 3.27, 9.69], "Hf13": [2.31, 3.98, 1.23], "Hf14": [4.31, 10.77, 1.37], "Hf15": [10.07, 8.18, 3.0], "Hf17": [3.44, 2.42, 9.93], "Hf23": [8.79, 3.51, 6.01], "Hf28": [5.13, 2.98, 1.53], "Hf34": [1.34, 9.45, 11.3], "Hf36": [3.65, 5.53, 3.96], "O38": [9.48, 8.47, 4.94], "O42": [9.77, 5.26, 9.57], "O43": [2.0, 5.62, 2.65], "O44": [7.46, 1.06, 8.98], "O46": [4.12, 5.01, 1.35], "O47": [0.21, 12.23, 8.8], "O49": [5.23, 5.48, 5.35], "O54": [3.12, 7.14, 5.34], "O58": [2.1, -0.42, 2.01], "O59": [1.76, 2.59, -0.18], "O63": [7.38, 4.73, 10.61], "O64": [3.71, 1.61, 2.43], "O65": [6.15, 7.64, 1.12], "O68": [6.07, 9.69, 10.02], "O73": [0.8, 8.11, 1.37], "O75": [4.99, 6.73, 3.14], "O78": [6.42, 1.8, 2.97], "O79": [5.17, 3.86, -0.6], "O80": [2.42, 4.28, 5.04], "O81": [1.66, 5.2, 10.86], "O82": [4.12, 5.34, 7.75], "O83": [4.43, 3.72, 3.45], "O84": [7.56, 7.0, 3.79], "O88": [0.07, 11.15, 6.28], "O90": [9.78, 6.46, 2.04], "O91": [6.55, 6.41, 7.29], "O92": [3.92, 6.57, 10.46], "O94": [6.37, 7.04, 9.82], "O96": [5.89, 0.49, 6.81], "O99": [8.22, 1.55, 5.58], "O100": [6.61, 4.63, 1.88], "O107": [4.24, 9.25, 3.0], "O108": [4.98, 2.52, 8.36], "Ca109": [3.34, 7.3, 1.53]}}]}